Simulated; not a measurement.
{"formula": "Au6Sn2Bi", "space_group": "C2/c", "property": "Bader charges", "method": {"name": "r²SCAN, with Bader's analysis of the density", "program": "our DFT code", "known_error": "In our tests on over 100 crystals, our DFT code's and VASP's mean charges of an element differed by 0.01 e in the median, and by about 0.3 e at most, in perchlorates, where our DFT code's match a calculation with all the electrons."}, "notes": ["Sites are numbered by element in the order of the structure's list, and are given only where an element's atoms differ by 0.05 e or more.", "A Bader charge is not an oxidation state: in a salt it's usually smaller, and in an alloy it also counts how the atoms share the space.", "Our own script averages the atoms' charges, and gives any maximum of the density on a bond between two like atoms of a non-metal or metalloid to those atoms.", "Electrons between the atoms, as in an electride, count as an atom's unless the density has a maximum there.", "The values leave out spin–orbit coupling."], "values": {"mean_charges_e": {"Au": -0.37, "Sn": 0.8, "Bi": 0.61}, "charges_of_unlike_sites_e": {"Au1": -0.41, "Au2": -0.38, "Au3": -0.32}, "mean_basin_volumes_Å3": {"Au": 22.2, "Sn": 19.9, "Bi": 25.4}}, "structure": {"cell": {"a": 11.645, "b": 9.378, "c": 7.883, "beta": 112.79}, "sites": [["Au", "8f", 0.0787, 0.0929, 0.4372], ["Au", "8f", 0.0981, 0.3339, 0.6656], ["Au", "8f", 0.1405, 0.212, 0.0335], ["Sn", "8f", 0.2294, 0.0422, 0.7963], ["Bi", "4e", 0, 0.3863, 0.25]], "relaxed_in": "r²SCAN", "starting_structure": "a calculated one from the Alexandria database"}, "ground_state": {"method": "r²SCAN", "program": "our DFT code", "energy_above_hull_meV_per_atom": 62, "magnetic_order": "none"}, "run_times": {"this_property": ["Our DFT code, r²SCAN single point with Bader charges (18 atoms, 245 k-points): 59 s on 16 vCPUs (Intel Xeon)."]}}